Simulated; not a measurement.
{"material": "amorphous Co₆₃B₂₄Nb₁₃", "nominal_atomic_percent": {"B": 24.0, "Co": 63.0, "Nb": 13.0}, "how_its_cells_were_made": "The learned potential PET-OMat-S 1.0 cooled 4 melts of about 100 atoms (starting temperature 3000 to 3800 K) at 83 to 100 K/ps, with its pressure corrected to DFT's, to 45% of their starting temperature, and then to 300 K in a few ps. VASP, in r²SCAN at one k-point, with collinear spin from a ferromagnetic start, then relaxed each glass's atoms and volume at 0 K. So fast a quench leaves more disorder than a real glass has, and the composition may really crystallise or unmix.", "cell": "Number 1 of 4. One cell's values scatter about the glass's.", "atoms_in_the_cell": {"B": 24, "Co": 63, "Nb": 13}, "structure": {"method": "A learned potential's quench, relaxed in r²SCAN by VASP.", "cubic_cell_side_angstrom": 10.123, "positions_angstrom": {"B": [[1.71, 9.86, 5.89], [2.57, 8.89, 0.16], [0.48, 6.27, 9.6], [9.12, 0.89, 4.95], [2.9, 4.45, 7.14], [5.63, 7.49, 8.96], [10.1, 7.24, 5.08], [4.98, 2.21, 2.27], [1.91, 4.18, 5.65], [2.35, 0.72, 0.07], [7.22, 0.34, 7.55], [10.03, 7.73, 8.65], [5.04, 5.33, 3.84], [9.63, 2.33, 7.6], [4.25, 0.16, 7.49], [5.58, 8.48, 2.45], [2.3, 4.93, 0.84], [6.77, 5.85, 3.82], [5.26, 2.56, 5.5], [1.54, 3.52, 1.62], [7.41, 7.26, 6.55], [3.62, 7.43, 5.74], [9.64, 1.04, 9.83], [5.65, 4.63, 0.15]], "Co": [[9.72, 9.48, 1.84], [1.44, 7.41, 1.13], [0.67, 9.43, 9.84], [7.51, 7.77, 2.26], [1.2, 1.49, 8.71], [4.69, 4.26, 6.28], [2.0, 9.89, 1.9], [1.94, 3.58, 3.68], [1.2, 3.4, 7.36], [7.76, 9.39, 6.01], [0.02, 9.27, 4.98], [2.89, 2.01, 2.16], [3.8, 1.42, 8.92], [0.92, 5.66, 4.46], [6.89, 3.89, 5.18], [0.15, 1.17, 3.23], [5.97, 0.24, 9.04], [3.23, 5.6, 5.05], [3.72, 6.34, 7.42], [0.55, 1.32, 6.21], [6.18, 9.05, 4.31], [4.35, 3.38, 3.91], [2.11, 5.1, 8.97], [5.81, 6.29, 5.53], [8.02, 1.78, 6.27], [6.16, 1.66, 4.04], [8.23, 2.27, 3.64], [4.13, 8.85, 9.09], [2.28, 9.77, 7.83], [8.38, 3.88, 7.54], [8.85, 5.45, 1.1], [8.19, 9.78, 10.11], [3.1, 5.84, 2.65], [0.76, 1.66, 1.04], [8.25, 9.76, 3.62], [3.58, 9.41, 5.63], [1.67, 7.85, 6.28], [8.43, 5.59, 5.9], [1.94, 7.56, 8.8], [4.29, 0.34, 0.86], [0.8, 5.41, 2.16], [6.01, 8.54, 0.5], [2.06, 0.89, 4.25], [9.27, 7.71, 6.8], [6.88, 6.33, 0.17], [7.99, 7.46, 4.56], [9.12, 7.63, 0.4], [8.68, 5.23, 3.47], [4.43, 7.58, 3.94], [4.19, 4.07, 1.44], [7.49, 8.17, 8.47], [8.73, 6.01, 8.64], [8.1, 1.76, 8.78], [4.27, 4.04, 8.77], [3.77, 8.2, 1.68], [5.55, 2.4, 0.23], [8.42, 2.09, 1.01], [9.77, 3.38, 2.38], [5.45, 6.36, 2.09], [5.67, 0.68, 6.13], [9.8, 7.39, 2.95], [2.53, 3.02, 10.05], [7.52, 3.95, 9.8]], "Nb": [[2.03, 8.15, 3.76], [3.97, 6.37, 10.1], [6.69, 3.94, 2.3], [6.73, 0.55, 1.82], [3.09, 1.94, 6.35], [0.02, 3.78, 9.69], [9.58, 9.93, 7.7], [0.64, 5.75, 7.15], [9.82, 3.42, 5.19], [6.0, 2.56, 7.74], [4.22, 0.21, 3.43], [5.47, 8.42, 6.87], [6.29, 5.55, 7.92]]}}, "density": {"method": "The volume that VASP's r²SCAN gave after the learned potential's quench.", "known_error": "Against 31 measured amorphous metals it was 3% high on average, and its root-mean-square error in a change was 9%.", "g_per_cm3": 8.29}}